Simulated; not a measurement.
{"formula": "RbCuMnS2", "space_group": "I-4m2", "property": "effective masses", "method": {"name": "r²SCAN without spin–orbit coupling or phonons, as the bare bands' conductivity masses, averaged over each edge's carriers at 300 K", "program": "The DFT code and BoltzTraP2 26.3.1", "known_error": "We have no test on magnets, whose masses depend strongly on the functional."}, "notes": ["A carrier's mass is the harmonic mean over directions.", "The distance to the next band is the least at one k-point, among the states within 0.1 eV of the edge.", "The moments are held in their order, which a real crystal may have lost at 300 K. Another order, even of nearly the same energy, can halve or double a heavy mass.", "Values are capped at 50 mₑ. A heavier mass is only rough, and the interpolation's noise can make it far too light.", "The remaining notes are on the crystal's structure and ground state.", "r²SCAN can choose the wrong magnetic order, or give one to a crystal that really has none."], "caution": "The crystal's structure or ground state is in some doubt; see the notes after the results.", "structure": {"cell": {"a": 3.961, "c": 13.666}, "sites": [["Rb", "2a", 0, 0, 0], ["Cu", "2c", 0, 0.5, 0.25], ["Mn", "2d", 0, 0.5, 0.75], ["S", "4e", 0, 0, 0.3491]], "relaxed_in": "r²SCAN", "starting_structure": "a calculated one from the Materials Project"}, "values": {"electron_mass_mₑ": 0.91, "electron_masses_by_direction_mₑ": {"in the ab plane": 0.74, "along c": 1.7}, "electron_density_of_states_mass_mₑ": 0.9, "effective_density_of_conduction_states_at_300_K_per_cm3": 2.1e+19, "distance_to_the_next_conduction_band_of_its_spin_eV": 0.18, "hole_mass_mₑ": 1.5, "hole_masses_by_direction_mₑ": {"in the ab plane": 1.0, "along c": "over 50"}, "hole_density_of_states_mass_mₑ": 3.2, "effective_density_of_valence_states_at_300_K_per_cm3": 1.5e+20, "distance_to_the_next_valence_band_of_its_spin_eV": 0.06}, "ground_state": {"method": "r²SCAN", "program": "dft", "energy_above_hull_meV_per_atom": 0, "magnetic_order": "antiferromagnetic"}, "notes_on_the_results": {"notes": ["Holes: 1.01 mₑ in the ab plane and 110 along c, with a harmonic mean of 1.51. Their density-of-states mass, with all bands and valleys, is 3.22 mₑ. At the edge's own wavevector, the next band of its spin lies 0.18 eV lower. Among the states within 0.1 eV of the edge, that vertical distance falls to about 0.06 eV.", "The magnetic cell is twice as large as the crystal's primitive cell. That folds the bands, so the next band can be the same one, brought from another wavevector.", "The remaining notes are on the crystal's structure and ground state.", "Without a U, the gap in r²SCAN of a compound with moments on an open d shell can be several times too narrow."]}, "run_times": {"this_property": ["r²SCAN single point with band energies, 5 runs (10 atoms, 200 k-points, spin-polarised): from 20 s (bands at 275 k-points) to 60 s (bands at 320 k-points) on 16 vCPUs, summing to 2.9 min.", "r²SCAN single point with band energies (10 atoms, 200 k-points, bands at 1 k-point, spin-polarised): 54 s on 4 vCPUs (Intel Xeon).", "BoltzTraP2, band interpolation and Boltzmann transport (10 atoms, 12 bands, 549 irreducible k-points): 10 s on 4 vCPUs (AMD EPYC).", "Together these used 50 vCPU-minutes."]}}